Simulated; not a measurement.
{"formula": "VSbF5", "space_group": "C2/c", "property": "Bader charges", "method": {"name": "r²SCAN+U (U = 1 eV on V), with Bader's analysis of the density", "program": "our DFT code", "known_error": "In our tests on over 100 crystals, our DFT code's and VASP's mean charges of an element differed by 0.01 e in the median, and by about 0.3 e at most, in perchlorates, where our DFT code's match a calculation with all the electrons."}, "notes": ["Sites are numbered by element in the order of the structure's list, and are given only where an element's atoms differ by 0.05 e or more.", "A Bader charge is not an oxidation state: in a salt it's usually smaller, and in an alloy it also counts how the atoms share the space.", "Our own script averages the atoms' charges, and gives any maximum of the density on a bond between two like atoms of a non-metal or metalloid to those atoms.", "The values leave out spin–orbit coupling.", "The remaining notes are on the crystal's structure and ground state.", "In our tests on five chlorides and bromides, the gap in r²SCAN with a U was up to 1.5 eV too narrow. We have tested no fluoride, whose gap may be several eV too narrow.", "r²SCAN+U can choose the wrong magnetic order, or give one to a crystal that really has none."], "structure": {"cell": {"a": 8.434, "b": 6.785, "c": 7.943, "beta": 110.19}, "sites": [["V", "4a", 0, 0, 0], ["Sb", "4e", 0, 0.4957, 0.25], ["F", "4e", 0, 0.0688, 0.25], ["F", "8f", 0.0486, 0.3025, 0.5902], ["F", "8f", 0.2438, 0.4342, 0.9092]], "relaxed_in": "r²SCAN+U (U = 1 eV on V)", "starting_structure": "a calculated one from the Alexandria database"}, "values": {"mean_charges_e": {"V": 1.65, "Sb": 2.27, "F": -0.78}, "charges_of_unlike_sites_e": {"F1": -0.82, "F2": -0.77, "F3": -0.78}, "mean_basin_volumes_Å3": {"V": 10.7, "Sb": 18.7, "F": 15.4}}, "ground_state": {"method": "r²SCAN+U", "program": "our DFT code", "energy_above_hull_meV_per_atom": 135, "magnetic_order": "antiferromagnetic"}, "run_times": {"this_property": ["Our DFT code, r²SCAN+U single point with Bader charges (14 atoms, 180 k-points, spin-polarised): 33 s on 16 vCPUs (AMD EPYC)."]}}